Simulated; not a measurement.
{"formula": "Sr2Ag2ZrS5", "space_group": "C2/m", "property": "large polarons", "method": {"name": "r²SCAN, by Fröhlich's model and Feynman's solution of it, from the band masses, the Born charges and the vibrations at Γ", "program": "dft", "known_error": "In our tests on six simple semiconductors and halides, the electrons' coupling lay within 20% of the value that follows from measurements in five (listed by Devreese, arXiv:cond-mat/0004497) and was half of it in CuCl (whose measured phonon we took from memory), and holes, edges of d or f bands and compounds of Pb, Bi or Po weren't tested."}, "notes": ["Masses are in electron masses, at the polar phonons' energy from each band edge, and α is the Fröhlich coupling. The model leaves out short-range forces, which can trap a carrier whatever its α.", "Here k is in the reciprocal vectors of the cell that is given.", "The remaining notes are on the crystal's structure and ground state.", "r²SCAN puts Cu's and Ag's filled d levels too high, so such a compound's gap is typically 0.6 to 1.1 eV too narrow, and can close."], "caution": "Some of these results are doubtful; see the notes after them.", "values": {"electron_frohlich_coupling": null, "electron_polaron_binding_meV": null, "electron_polaron_mass_m_e": null, "hole_frohlich_coupling": null, "hole_polaron_binding_meV": null, "hole_polaron_mass_m_e": null, "mean_longitudinal_polar_phonon_meV": null}, "structure": {"cell": {"a": 13.024, "b": 3.895, "c": 10.285, "beta": 120.18}, "sites": [["Ag", "4i", 0.3496, 0, 0.5842], ["Sr", "4i", 0.1546, 0, 0.7418], ["Zr", "2a", 0, 0, 0], ["S", "2d", 0, 0.5, 0.5], ["S", "4i", 0.1716, 0, 0.2697], ["S", "4i", 0.3933, 0, 0.0571]], "relaxed_in": "r²SCAN", "starting_structure": "a calculated one, made by putting other elements into a structure from the Materials Project or the Crystallography Open Database and relaxing it with the learned potential PET-OMat"}, "ground_state": {"method": "r²SCAN", "program": "dft", "energy_above_hull_meV_per_atom": 13, "magnetic_order": "none"}, "notes_on_the_results": {"notes": ["A polar vibration is so soft that the coupling depends on small errors in the forces. The lowest polar one lies at 18 cm⁻¹, and its kinetic energy is 63% Ag, 17% Sr and 17% S. Adding (2.5 meV)² to the square of each vibration's energy changes the coupling by more than our limit of 8%.", "ε∞ is 7.13 and ε₀ is too large to be sure of, and 1/ε∞ − 1/ε₀, as a mean over directions, is 0.121. The longitudinal polar modes that screen most lie between 5 and 42 meV. One mean stands for them only roughly. Of all this, only ε∞ counts as a value.", "Electrons, at the zone-boundary point k = (1, 0, 0): the conductivity mass is 0.51, and α uses ⟨√m⟩² = 0.64. Summed over the polar modes, α is 2.67, and with a mean phonon of 21 meV the length √(ħ/2mω) is 16.9 Å. The polaron is bound by 58.3 meV, and its mass is 1.0. With the band's anisotropy, the coupling is taken to add to the polaron's mass as α = 3.31 would in a round band. By direction and band, the masses run from about 0.25 to 2.6 or more, so one mass stands for them only roughly. None of these numbers for the electrons counts as a value, since they rest on that soft vibration.", "Holes, at Γ: the conductivity mass is 0.57, and α uses ⟨√m⟩² = 0.64. Summed over the polar modes, α is 2.69, and with a mean phonon of 21 meV the length √(ħ/2mω) is 16.7 Å. The polaron is bound by 59.4 meV, and its mass is 1.1. With the band's anisotropy, the coupling is taken to add to the polaron's mass as α = 3.07 would in a round band. By direction and band, the masses run from about 0.32 to 1.9 or more, so one mass stands for them only roughly. None of these numbers for the holes counts as a value, since they rest on that soft vibration.", "The lowest vibration at Γ, at 18 cm⁻¹, is too near zero to tell whether the crystal would distort.", "With so narrow a calculated gap, ε∞ and a light band's mass can be far off, and the polarons' values with them."]}, "run_times": {"this_property": ["r²SCAN DFPT Γ-point phonons, permittivity and Born charges with their ground state (10 atoms, 108 k-points, further k-points of its own for the field's response): 4.9 min on 4 vCPUs (Intel Xeon 6975P-C).", "r²SCAN DFPT Γ-point phonons with their ground state (10 atoms, 432 k-points): 88 s on 16 vCPUs (AMD EPYC).", "r²SCAN single point with band energies, 3 runs (10 atoms, 108 k-points): from 14 s (bands at 10 k-points) to 23 s (bands at 105 k-points) on 4 vCPUs, summing to 52 s.", "Together these used 47 vCPU-minutes."]}}